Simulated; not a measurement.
{"formula": "Rb4NaCe3Se8", "space_group": "R-3m", "property": "Bader charges", "method": {"name": "r²SCAN+rVV10, with Bader's analysis of the density", "program": "our DFT code", "known_error": "In our tests on over 100 crystals, our DFT code's and VASP's mean charges of an element differed by 0.01 e in the median, and by about 0.3 e at most, in perchlorates, where our DFT code's match a calculation with all the electrons."}, "notes": ["A Bader charge is not an oxidation state: in a salt it's usually smaller, and in an alloy it also counts how the atoms share the space.", "Our own script averages the atoms' charges, and gives any maximum of the density on a bond between two like atoms of a non-metal or metalloid to those atoms.", "Electrons between the atoms, as in an electride, count as an atom's unless the density has a maximum there.", "The remaining notes are on the crystal's structure and ground state.", "r²SCAN leaves the 4f electron of trivalent Ce at the Fermi level, which can make an insulator a metal. A partly filled 4f shell has several states in r²SCAN, and a calculation can end in one that is up to 0.1 eV per atom above the lowest.", "r²SCAN+rVV10 can give a metal moments that are too large, or that the real one lacks, and can choose the wrong order."], "caution": "The crystal's structure or ground state is in some doubt; see the notes after the results.", "structure": {"cell": {"a": 8.646, "c": 23.474}, "sites": [["Rb", "3a", 0, 0, 0], ["Rb", "9e", 0.5, 0, 0], ["Na", "3b", 0, 0, 0.5], ["Ce", "9d", 0.5, 0, 0.5], ["Se", "6c", 0, 0, 0.2338], ["Se", "18h", 0.159, 0.841, 0.1011]], "relaxed_in": "r²SCAN+rVV10", "starting_structure": "a calculated one from the Alexandria database"}, "values": {"mean_charges_e": {"Rb": 0.79, "Na": 0.86, "Ce": 1.87, "Se": -1.2}, "mean_basin_volumes_Å3": {"Rb": 28.9, "Na": 9.7, "Ce": 20.4, "Se": 40.0}}, "ground_state": {"method": "r²SCAN+rVV10", "program": "our DFT code", "energy_above_hull_meV_per_atom": 16, "magnetic_order": "ferromagnetic", "kind_of_order_is_decided_in_this_method": false}, "notes_on_the_results": {"notes": ["The remaining notes are on the crystal's structure and ground state.", "The magnetic order is undecided, since the lowest states are too close to rank with confidence.", "The ground state's Fermi level lies less than 0.1 eV above a gap of about 0.7 eV, with 1 electron between them for every 16 atoms, and less than 0.1 eV below a gap of about 0.4 eV, with 2 holes between them for every 16 atoms."]}, "run_times": {"this_property": ["Our DFT code, r²SCAN+rVV10 single point with Bader charges (16 atoms, 8×8×8 k-mesh, spin-polarised): 4.3 min on 16 vCPUs (Intel Xeon)."]}}